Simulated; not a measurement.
{"series": "On surfaces of ZrF₄, NbCl₅ hands one Cl to a metal atom, and leaves with one of the surface's halogen atoms", "what_changes": "the face or the site", "about": "These values are gathered from the members' own records, and the series may have further members that aren't given here. A pair of members is compared in the methods that have both. The methods disagree on it if two put it in opposite orders, each by more than any stated margin, and it's otherwise too close to tell if one is within that margin. Signs are counted likewise. A percentage is null where the mean size is within the margin. Agreement between methods doesn't show that they're right.", "quantities": [{"quantity": "the largest rise on the whole way from the reactants to the products, any desorption included, in eV", "methods_and_checks": ["A model of a step in thermal atomic layer etching. Materials and reagents are varied systematically, so this pair needn't be a known or workable etch. A star marks what is bound to the surface. Each gas is the one written molecule, though some would condense or form dimers, as those of Al and Ga do strongly. Plane-wave PAW DFT on slabs in the DFT code, with no zero-point terms. A learned potential proposed the structures, r²SCAN+rVV10 converged them, and any other method is a single point on those. This sort missed our check against the temperatures at which chlorosilanes begin to exchange Cl for F on fluoride powders, which tests only an order. Over 14 cases, the path's highest point over the free reagent in r²SCAN+rVV10 put 16 of 22 like pairs (73%) in the measured order, where the mark was 75% and chance gives 50%. No other reagent or sort of surface was tested. Si(CH₃)₄, which doesn't react, lay above SiCl₄ on 5 of the 5 fluorides that have both values, where the mark was 5 of 6. No single step's measured barrier was found. RPBE has no dispersion term, so can put a state that dispersion binds, as it does a large adsorbed molecule, far too high. The methods' agreement is therefore also counted without it. A search with twice the effort and another seed led DFT to a highest saddle or a product over 0.1 eV lower in 8 of 28 repeated cases (by up to 1.19 eV), and to another sort of outcome in 3. On bare oxides alone, it found a lower one in 4 of 7. "], "members": [{"member": "β-ZrF₄(100)", "note": "F* + NbCl₅ → Cl* + NbFCl₄. Nb goes to a terminal F of the same Zr atom. The Nb–F bond is already made at the path's start, and its forming may have a barrier. In r²SCAN+rVV10 this path's own products lie 0.8 eV above the saddle. In r²SCAN+rVV10 it is the leaving molecule's desorption (with any later settling of the surface), after the exchange, from the most strongly bound state that was found, into which no path was calculated. Along the path alone it's 1.26 eV.", "r²SCAN+rVV10": 1.5, "HSE06-D3(BJ)": 1.4, "rev-vdW-DF2": 1.09, "RPBE": 0.67, "ωB97M-V": 1.52}, {"member": "β-ZrF₄(100) with one added ZrF₄ unit", "note": "F* + NbCl₅ → Cl* + NbFCl₄. Nb goes to a terminal F of the same Zr atom. The Nb–F bond is already made at the path's start, and its forming may have a barrier. In r²SCAN+rVV10 this path's own products lie 0.7 eV above the saddle. No path was converged up to one of its minima, so a higher saddle may lie there. In r²SCAN+rVV10 another proposed path, which wasn't followed, has a saddle 0.2 eV lower. Its starting surface lies 0.1 eV above its lowest form. In r²SCAN+rVV10 it is the leaving molecule's desorption (with any later settling of the surface), after the exchange, from the most strongly bound state that was found, into which no path was calculated. Along the path alone it's 1.41 eV. Its own record lists a doubt. ", "r²SCAN+rVV10": 1.67, "HSE06-D3(BJ)": 1.58, "rev-vdW-DF2": 1.23, "RPBE": 0.39, "ωB97M-V": 1.68}], "agreement": {"margin": 0.03, "all methods but RPBE": {"on_each_member's_sign": {"agree": 2, "disagree": 0}, "on_each_pair's_order": {"agree": 1, "disagree": 0}}, "all methods": {"on_each_member's_sign": {"agree": 2, "disagree": 0}, "on_each_pair's_order": {"agree": 0, "disagree": 1}}, "HSE06-D3(BJ) against r²SCAN+rVV10": {"on_each_member's_sign": {"agree": 2, "disagree": 0}, "on_each_pair's_order": {"agree": 1, "disagree": 0}, "mean_difference": -0.095, "mean_absolute_difference_as_percent_of_the_mean_size": 6.0, "mean_absolute_difference_in_changes_between_members_as_percent_of_their_mean_size": 5.9}, "rev-vdW-DF2 against r²SCAN+rVV10": {"on_each_member's_sign": {"agree": 2, "disagree": 0}, "on_each_pair's_order": {"agree": 1, "disagree": 0}, "mean_difference": -0.425, "mean_absolute_difference_as_percent_of_the_mean_size": 26.8, "mean_absolute_difference_in_changes_between_members_as_percent_of_their_mean_size": 17.6}, "ωB97M-V against r²SCAN+rVV10": {"on_each_member's_sign": {"agree": 2, "disagree": 0}, "on_each_pair's_order": {"agree": 1, "disagree": 0}, "mean_difference": 0.015, "mean_absolute_difference_as_percent_of_the_mean_size": 0.9, "mean_absolute_difference_in_changes_between_members_as_percent_of_their_mean_size": 5.9}, "RPBE against r²SCAN+rVV10": {"on_each_member's_sign": {"agree": 2, "disagree": 0}, "on_each_pair's_order": {"agree": 0, "disagree": 1}, "mean_difference": -1.05, "mean_absolute_difference_as_percent_of_the_mean_size": 66.6, "mean_absolute_difference_in_changes_between_members_as_percent_of_their_mean_size": 264.7}}}, {"quantity": "the saddle's energy from the gas, in eV", "methods_and_checks": ["A model of a step in thermal atomic layer etching. Materials and reagents are varied systematically, so this pair needn't be a known or workable etch. A star marks what is bound to the surface. Each gas is the one written molecule, though some would condense or form dimers, as those of Al and Ga do strongly. Plane-wave PAW DFT on slabs in the DFT code, with no zero-point terms. A learned potential proposed the structures, r²SCAN+rVV10 converged them, and any other method is a single point on those. This sort missed our check against the temperatures at which chlorosilanes begin to exchange Cl for F on fluoride powders, which tests only an order. Over 14 cases, the path's highest point over the free reagent in r²SCAN+rVV10 put 16 of 22 like pairs (73%) in the measured order, where the mark was 75% and chance gives 50%. No other reagent or sort of surface was tested. Si(CH₃)₄, which doesn't react, lay above SiCl₄ on 5 of the 5 fluorides that have both values, where the mark was 5 of 6. No single step's measured barrier was found. RPBE has no dispersion term, so can put a state that dispersion binds, as it does a large adsorbed molecule, far too high. The methods' agreement is therefore also counted without it. A search with twice the effort and another seed led DFT to a highest saddle or a product over 0.1 eV lower in 8 of 28 repeated cases (by up to 1.19 eV), and to another sort of outcome in 3. On bare oxides alone, it found a lower one in 4 of 7. "], "members": [{"member": "β-ZrF₄(100)", "note": "F* + NbCl₅ → Cl* + NbFCl₄. Nb goes to a terminal F of the same Zr atom. The Nb–F bond is already made at the path's start, and its forming may have a barrier. In r²SCAN+rVV10 this path's own products lie 0.8 eV above the saddle.", "r²SCAN+rVV10": -0.81, "HSE06-D3(BJ)": -0.78, "rev-vdW-DF2": -0.48, "RPBE": 0.67, "ωB97M-V": -0.86}, {"member": "β-ZrF₄(100) with one added ZrF₄ unit", "note": "F* + NbCl₅ → Cl* + NbFCl₄. Nb goes to a terminal F of the same Zr atom. The Nb–F bond is already made at the path's start, and its forming may have a barrier. In r²SCAN+rVV10 this path's own products lie 0.7 eV above the saddle. No path was converged up to one of its minima, so a higher saddle may lie there. In r²SCAN+rVV10 another proposed path, which wasn't followed, has a saddle 0.2 eV lower. Its starting surface lies 0.1 eV above its lowest form. Its own record lists a doubt. ", "r²SCAN+rVV10": -0.72, "HSE06-D3(BJ)": -0.69, "rev-vdW-DF2": -0.45, "RPBE": 0.37, "ωB97M-V": -0.73}], "agreement": {"margin": 0.03, "all methods but RPBE": {"on_each_member's_sign": {"agree": 2, "disagree": 0}, "on_each_pair's_order": {"agree": 0, "disagree": 0, "too_close_to_tell": 1}}, "all methods": {"on_each_member's_sign": {"agree": 0, "disagree": 2}, "on_each_pair's_order": {"agree": 0, "disagree": 1}}, "HSE06-D3(BJ) against r²SCAN+rVV10": {"on_each_member's_sign": {"agree": 2, "disagree": 0}, "on_each_pair's_order": {"agree": 1, "disagree": 0}, "mean_difference": 0.03, "mean_absolute_difference_as_percent_of_the_mean_size": 3.9, "mean_absolute_difference_in_changes_between_members_as_percent_of_their_mean_size": 0.0}, "rev-vdW-DF2 against r²SCAN+rVV10": {"on_each_member's_sign": {"agree": 2, "disagree": 0}, "on_each_pair's_order": {"agree": 0, "disagree": 0, "too_close_to_tell": 1}, "mean_difference": 0.3, "mean_absolute_difference_as_percent_of_the_mean_size": 39.2, "mean_absolute_difference_in_changes_between_members_as_percent_of_their_mean_size": 66.7}, "ωB97M-V against r²SCAN+rVV10": {"on_each_member's_sign": {"agree": 2, "disagree": 0}, "on_each_pair's_order": {"agree": 1, "disagree": 0}, "mean_difference": -0.03, "mean_absolute_difference_as_percent_of_the_mean_size": 3.9, "mean_absolute_difference_in_changes_between_members_as_percent_of_their_mean_size": 44.4}, "RPBE against r²SCAN+rVV10": {"on_each_member's_sign": {"agree": 0, "disagree": 2}, "on_each_pair's_order": {"agree": 0, "disagree": 1}, "mean_difference": 1.28, "mean_absolute_difference_as_percent_of_the_mean_size": 168.0, "mean_absolute_difference_in_changes_between_members_as_percent_of_their_mean_size": 433.3}}}, {"quantity": "the adsorption energy, in eV", "methods_and_checks": ["A model of a step in thermal atomic layer etching. Materials and reagents are varied systematically, so this pair needn't be a known or workable etch. A star marks what is bound to the surface. Each gas is the one written molecule, though some would condense or form dimers, as those of Al and Ga do strongly. Plane-wave PAW DFT on slabs in the DFT code, with no zero-point terms. A learned potential proposed the structures, r²SCAN+rVV10 converged them, and any other method is a single point on those. This sort missed our check against the temperatures at which chlorosilanes begin to exchange Cl for F on fluoride powders, which tests only an order. Over 14 cases, the path's highest point over the free reagent in r²SCAN+rVV10 put 16 of 22 like pairs (73%) in the measured order, where the mark was 75% and chance gives 50%. No other reagent or sort of surface was tested. Si(CH₃)₄, which doesn't react, lay above SiCl₄ on 5 of the 5 fluorides that have both values, where the mark was 5 of 6. No single step's measured barrier was found. RPBE has no dispersion term, so can put a state that dispersion binds, as it does a large adsorbed molecule, far too high. The methods' agreement is therefore also counted without it. A search with twice the effort and another seed led DFT to a highest saddle or a product over 0.1 eV lower in 8 of 28 repeated cases (by up to 1.19 eV), and to another sort of outcome in 3. On bare oxides alone, it found a lower one in 4 of 7. "], "members": [{"member": "β-ZrF₄(100)", "note": "F* + NbCl₅ → Cl* + NbFCl₄. The gas is bound as an adduct, by its Nb to the surface's F.", "r²SCAN+rVV10": -1.25, "HSE06-D3(BJ)": -1.19, "rev-vdW-DF2": -0.89, "RPBE": 0.41, "ωB97M-V": -1.3}, {"member": "β-ZrF₄(100) with one added ZrF₄ unit", "note": "F* + NbCl₅ → Cl* + NbFCl₄. The gas is bound as an adduct, by its Nb to the surface's F. Its starting surface lies 0.1 eV above its lowest form. Its own record lists a doubt.", "r²SCAN+rVV10": -1.39, "HSE06-D3(BJ)": -1.34, "rev-vdW-DF2": -1.0, "RPBE": 0.39, "ωB97M-V": -1.44}], "agreement": {"margin": 0.03, "all methods but RPBE": {"on_each_member's_sign": {"agree": 2, "disagree": 0}, "on_each_pair's_order": {"agree": 1, "disagree": 0}}, "all methods": {"on_each_member's_sign": {"agree": 0, "disagree": 2}, "on_each_pair's_order": {"agree": 0, "disagree": 0, "too_close_to_tell": 1}}, "HSE06-D3(BJ) against r²SCAN+rVV10": {"on_each_member's_sign": {"agree": 2, "disagree": 0}, "on_each_pair's_order": {"agree": 1, "disagree": 0}, "mean_difference": 0.055, "mean_absolute_difference_as_percent_of_the_mean_size": 4.2, "mean_absolute_difference_in_changes_between_members_as_percent_of_their_mean_size": 7.1}, "rev-vdW-DF2 against r²SCAN+rVV10": {"on_each_member's_sign": {"agree": 2, "disagree": 0}, "on_each_pair's_order": {"agree": 1, "disagree": 0}, "mean_difference": 0.375, "mean_absolute_difference_as_percent_of_the_mean_size": 28.4, "mean_absolute_difference_in_changes_between_members_as_percent_of_their_mean_size": 21.4}, "ωB97M-V against r²SCAN+rVV10": {"on_each_member's_sign": {"agree": 2, "disagree": 0}, "on_each_pair's_order": {"agree": 1, "disagree": 0}, "mean_difference": -0.05, "mean_absolute_difference_as_percent_of_the_mean_size": 3.8, "mean_absolute_difference_in_changes_between_members_as_percent_of_their_mean_size": 0.0}, "RPBE against r²SCAN+rVV10": {"on_each_member's_sign": {"agree": 0, "disagree": 2}, "on_each_pair's_order": {"agree": 0, "disagree": 0, "too_close_to_tell": 1}, "mean_difference": 1.72, "mean_absolute_difference_as_percent_of_the_mean_size": 130.3, "mean_absolute_difference_in_changes_between_members_as_percent_of_their_mean_size": 85.7}}}, {"quantity": "the reaction energy, in eV", "methods_and_checks": ["A model of a step in thermal atomic layer etching. Materials and reagents are varied systematically, so this pair needn't be a known or workable etch. A star marks what is bound to the surface. Each gas is the one written molecule, though some would condense or form dimers, as those of Al and Ga do strongly. Plane-wave PAW DFT on slabs in the DFT code, with no zero-point terms. A learned potential proposed the structures, r²SCAN+rVV10 converged them, and any other method is a single point on those. This sort missed our check against the temperatures at which chlorosilanes begin to exchange Cl for F on fluoride powders, which tests only an order. Over 14 cases, the path's highest point over the free reagent in r²SCAN+rVV10 put 16 of 22 like pairs (73%) in the measured order, where the mark was 75% and chance gives 50%. No other reagent or sort of surface was tested. Si(CH₃)₄, which doesn't react, lay above SiCl₄ on 5 of the 5 fluorides that have both values, where the mark was 5 of 6. No single step's measured barrier was found. RPBE has no dispersion term, so can put a state that dispersion binds, as it does a large adsorbed molecule, far too high. The methods' agreement is therefore also counted without it. A search with twice the effort and another seed led DFT to a highest saddle or a product over 0.1 eV lower in 8 of 28 repeated cases (by up to 1.19 eV), and to another sort of outcome in 3. On bare oxides alone, it found a lower one in 4 of 7. "], "members": [{"member": "β-ZrF₄(100)", "note": "F* + NbCl₅ → Cl* + NbFCl₄.", "r²SCAN+rVV10": 0.01, "HSE06-D3(BJ)": 0.04, "rev-vdW-DF2": 0.06, "RPBE": 0.13, "ωB97M-V": -0.01}, {"member": "β-ZrF₄(100) with one added ZrF₄ unit", "note": "F* + NbCl₅ → Cl* + NbFCl₄. The surfaces before and after are each in the lowest form that was found with the ligand on that atom, and not the path's own. Any moves count from a rebuilt surface, 0.06 eV below the prepared one in r²SCAN+rVV10, in which the Zr atom has 6 F as neighbours. r²SCAN+rVV10 chose those forms, and in rev-vdW-DF2, RPBE and HSE06-D3(BJ) the path's own starting surface is lower, and in rev-vdW-DF2, RPBE and HSE06-D3(BJ) the path's own product is lower. Its own record lists a doubt.", "r²SCAN+rVV10": 0.01, "rev-vdW-DF2": 0.06, "RPBE": 0.06, "HSE06-D3(BJ)": 0.04, "ωB97M-V": 0.0}], "agreement": {"margin": 0.03, "all methods but RPBE": {"on_each_member's_sign": {"agree": 0, "disagree": 0, "too_close_to_tell": 2}, "on_each_pair's_order": {"agree": 0, "disagree": 0, "too_close_to_tell": 1}}, "all methods": {"on_each_member's_sign": {"agree": 0, "disagree": 0, "too_close_to_tell": 2}, "on_each_pair's_order": {"agree": 0, "disagree": 0, "too_close_to_tell": 1}}, "HSE06-D3(BJ) against r²SCAN+rVV10": {"on_each_member's_sign": {"agree": 0, "disagree": 0, "too_close_to_tell": 2}, "on_each_pair's_order": {"agree": 0, "disagree": 0, "too_close_to_tell": 1}, "mean_difference": 0.03, "mean_absolute_difference_as_percent_of_the_mean_size": null, "mean_absolute_difference_in_changes_between_members_as_percent_of_their_mean_size": null}, "rev-vdW-DF2 against r²SCAN+rVV10": {"on_each_member's_sign": {"agree": 0, "disagree": 0, "too_close_to_tell": 2}, "on_each_pair's_order": {"agree": 0, "disagree": 0, "too_close_to_tell": 1}, "mean_difference": 0.05, "mean_absolute_difference_as_percent_of_the_mean_size": null, "mean_absolute_difference_in_changes_between_members_as_percent_of_their_mean_size": null}, "ωB97M-V against r²SCAN+rVV10": {"on_each_member's_sign": {"agree": 0, "disagree": 0, "too_close_to_tell": 2}, "on_each_pair's_order": {"agree": 0, "disagree": 0, "too_close_to_tell": 1}, "mean_difference": -0.015, "mean_absolute_difference_as_percent_of_the_mean_size": null, "mean_absolute_difference_in_changes_between_members_as_percent_of_their_mean_size": null}, "RPBE against r²SCAN+rVV10": {"on_each_member's_sign": {"agree": 0, "disagree": 0, "too_close_to_tell": 2}, "on_each_pair's_order": {"agree": 0, "disagree": 0, "too_close_to_tell": 1}, "mean_difference": 0.085, "mean_absolute_difference_as_percent_of_the_mean_size": null, "mean_absolute_difference_in_changes_between_members_as_percent_of_their_mean_size": null}}}]}